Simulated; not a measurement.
{"formula": "Li3NiCoMnO6", "space_group": "C2", "property": "relaxed structure and ground state", "method": {"name": "optB88-vdW", "program": "VASP 6.6.1", "in_general": "The crystal is relaxed with density functional theory in VASP, a plane-wave PAW code, using optB88-vdW, a nonlocal van der Waals functional, with spin. DFT starts from a learned potential's guess (PET-MAD or PET-OMat) where that lies near the starting structure, and from the starting structure too where the guess goes far. A few collinear magnetic orders are tried wherever a moment survives, and the relaxation keeps the starting symmetry unless such an order lowers it. All this is at 0 K, for perfectly ordered crystals, without zero-point energy, spin–orbit coupling or a Hubbard U. VASP gives the energies, forces and stresses, and our own optimiser moves the atoms and the cell, with the stress corrected for the finite cutoff.", "caveats": ["This functional's exchange is a GGA's, which makes a magnetic insulator's gap far too narrow, or closes it. In our test rev-vdW-DF2 gave NiCl₂ 1.0 eV, where HSE06 gave 4.2.", "The real crystal has Ni, Co and Mn mixed on one site. This is an ordered model of it."]}, "notes": ["This functional's exchange is a GGA's, which makes a magnetic insulator's gap far too narrow, or closes it. In our test rev-vdW-DF2 gave NiCl₂ 1.0 eV, where HSE06 gave 4.2."], "caution": "Some of these results are doubtful; see the notes after them.", "structure": {"cell": {"a": 4.983, "b": 8.628, "c": 5.006, "beta": 109.49}, "sites": [["Li", "2a", 0, 0, 0], ["Li", "2a", 0, 0.3301, 0], ["Li", "2a", 0, 0.6709, 0], ["Ni", "2b", 0, 0.1659, 0.5], ["Co", "2b", 0, 0.8328, 0.5], ["Mn", "2b", 0, 0.4994, 0.5], ["O", "4c", 0.2248, 0.6649, 0.7275], ["O", "4c", 0.2476, 0.491, 0.2762], ["O", "4c", 0.2489, 0.3424, 0.7245]], "relaxed_in": "optB88-vdW", "starting_structure": "a calculated one from the Materials Project", "before_relaxation": {"space_group": "C2", "cell": {"a": 5.041, "b": 8.854, "c": 5.12, "beta": 108.85}, "sites": [["Li", "2a", 0, 0, 0], ["Li", "2a", 0, 0.3322, 0], ["Li", "2a", 0, 0.6652, 0], ["Ni", "2b", 0, 0.1656, 0.5], ["Co", "2b", 0, 0.8304, 0.5], ["Mn", "2b", 0, 0.4996, 0.5], ["O", "4c", 0.2273, 0.658, 0.7309], ["O", "4c", 0.2406, 0.496, 0.2742], ["O", "4c", 0.2451, 0.3435, 0.7255]]}}, "values": {"volume_Å3_per_atom": 8.45, "density_g_per_cm3": 4.74, "formation_energy_eV_per_atom": -1.839, "band_gap_eV": 0.8, "least_direct_gap_eV": 0.82, "magnetic_order": "ferrimagnetic", "net_spin_moment_μB_per_formula_unit": 1.0, "largest_atomic_spin_moment_μB": 2.42}, "notes_on_the_results": {"notes": ["Relaxed Li₃NiCoMnO₆: space group C2, 12 atoms in the primitive cell, 8.45 Å³ per atom, 4.74 g/cm³", "Neighbours: Li1, Li2 and Li3 have 6 O at 2.03 to 2.17 Å [LiO₆ octahedron, angles 83 to 97°]. Ni has 6 O (2 at 2.04 and 4 at 2.05 Å) [NiO₆ octahedron, angles 84 to 96°]. Co has 6 O (4 at 1.94 and 2 at 1.95 Å) [CoO₆ octahedron, angles 83 to 93°]. Mn has 6 O (2 at 1.92 and 4 at 1.93 Å) [MnO₆ octahedron, angles 84 to 93°]. O1, O2 and O3 have 1 Mn at 1.92 to 1.93 Å, 1 Co at 1.94 to 1.95 Å, 3 Li at 2.03 to 2.17 Å and 1 Ni at 2.04 to 2.05 Å. The shortest Li–Li distance is 2.84 Å, Li–Co 2.87 Å, Ni–Co 2.87 Å, Li–Ni 2.88 Å, Ni–Mn 2.88 Å, Co–Mn 2.88 Å and Li–Mn 2.88 Å.", "Formation energy: −1.839 eV per atom, from bcc Li (space group Im-3m), ferromagnetic fcc Ni (space group Fm-3m), ferromagnetic hcp Co (space group P6_3/mmc), antiferromagnetic γ-Mn (space group I4/mmm, not its usual form) and O₂ molecules.", "Magnetism: undecided, since the lowest states are too close to rank with confidence. One has opposed spins and no net moment, and the results here are for another, which is ferrimagnetic, with a net moment of 1.00 μB per formula unit (μ₀M = 0.115 T). Spins are opposed in all of the Mn–Ni pairs at 2.88 Å. The moments within atomic spheres, whose radii are about 0.4 of each atom's shortest bond and so grow with it, are Ni −1.43, Mn 2.42, O1 −0.05, O2 −0.05, O3 −0.05 μB.", "No state is clearly lower than this one, of those found from 18 collinear starts. On the structure relaxed from parallel spins, rougher runs with fewer k-points give the states these energies in meV per Ni or Mn atom, by the share of pairs that are opposed: 2/3 of Mn–Ni at 2.87 Å, half at 5.01 Å and all of Ni–Ni at 5.02 Å, −10.4; 2/3 of Mn–Ni at 2.87 Å, half at 5.01 Å and none of Ni–Ni at 5.02 Å, −9.9; 2/3 of Mn–Ni at 2.87 Å, all at 5.01 Å and none of Ni–Ni at 5.02 Å, −9.8; all of Mn–Ni at 2.87 Å, none at 5.01 Å and all of Ni–Ni at 5.02 Å, −9.7; this order (all of Mn–Ni at 2.87 Å, all at 5.01 Å and none of Ni–Ni at 5.02 Å), −9.4; parallel, 0. With each relaxed and with the full k-points, this state lies 12.5 meV per Ni or Mn atom below parallel spins. The order that is lowest in the list has no final run to set against this one, so the pattern of the opposed spins is in doubt. The gap depends on the order: in optB88-vdW and on the same k-points, the other state, with opposed spins and no net moment, has a gap that is 0.11 eV wider. The list leaves out further states, from −9.7 up.", "Band gap (optB88-vdW): 0.80 eV, indirect, from the zone-boundary point k = (0, 1, 0) to a point near k = (0.33, 1, −0.17). Both edges belong to the minority spin. The least direct gap within one spin is 0.82 eV, at a point near k = (0.35, 1, −0.31). Here k is in the reciprocal axes of the conventional cell."], "on_the_method": {"caveats": ["The order that is lowest in the list has no final run to set against this one, so the pattern of the opposed spins is in doubt."]}}, "run_times": {"this_calculation": ["VASP, optB88-vdW single point, 15 runs (12 atoms): from 49 s (84 k-points, light settings) to 48 min (5×5×5 k-mesh, spin-polarised, light settings) on 16 vCPUs, summing to 1.9 h.", "VASP, optB88-vdW single point, 12 runs (24 atoms, spin-polarised): from 1.7 min (48 k-points, light settings) to 4.7 min (96 k-points) on 32 vCPUs, summing to 33 min.", "The learned potential PET-OMat, finite-difference Hessian to precondition DFT's relaxation, 3 runs: from 9 s (12 atoms) to 14 s (24 atoms) on 4 vCPUs (AMD EPYC), summing to 36 s.", "VASP, optB88-vdW relaxation, 2 runs (12 atoms, 96 k-points, spin-polarised, 3 steps): 3.6 to 5.9 min each on 16 vCPUs.", "VASP, optB88-vdW relaxation (24 atoms, 48 k-points, spin-polarised, 3 steps): 8.9 min on 32 vCPUs (AMD EPYC).", "VASP, optB88-vdW single point with band energies (12 atoms, 192 k-points, bands at 413 k-points, spin-polarised): 9.5 min on 16 vCPUs (Intel Xeon).", "Together these used 58 vCPU-hours."]}}